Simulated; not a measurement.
{"formula": "WAl4", "space_group": "Cm", "property": "magnetic order and moments", "units": {"net spin moment": "μB per formula unit"}, "notes": ["A ground state's magnetic order is among collinear orders.", "A ground state's net spin moment is of the spins alone.", "A hybrid's magnetic order is among a few collinear orders from r²SCAN's search.", "The starting structure is a calculated one from the Materials Project, with 15 atoms in the primitive cell.", "Each ground state has the lowest of a few collinear magnetic orders, which needn't be the real crystal's.", "A method without structure_from relaxed the crystal itself. Its time sums all of its runs on this crystal, with any search of magnetic orders. A method with structure_from starts from that ground state, whose runs its time leaves out, and so does one with relaxed_again_from, which then relaxes the crystal by its own method. Runs on elements and free atoms, which many crystals share, are mostly left out too. Machines differ, so like runs' times can differ severalfold. K-points are counted before symmetry."], "calculated": {"the local density approximation": [{"method": "LDA", "program": "our DFT code", "values": {"magnetic order": "none", "net spin moment": 0.0}, "vCPU_hours": 0.3, "longest_run": "Our DFT code, LDA single point with band energies (15 atoms, 224 k-points, bands at 346 k-points): 26 s on 16 vCPUs (AMD EPYC)"}], "GGAs": [{"method": "AM05", "program": "VASP 6.6.1", "values": {"magnetic order": "none", "net spin moment": 0.0}}, {"method": "BLYP", "program": "our DFT code", "values": {"magnetic order": "none", "net spin moment": 0.0}, "vCPU_hours": 1.2, "longest_run": "Our DFT code, BLYP single point (30 atoms, 96 k-points, spin-polarised, light settings): 51 s on 16 vCPUs (Intel Xeon)"}, {"method": "PBE", "program": "VASP 6.6.1", "values": {"magnetic order": "none", "net spin moment": 0.0}}, {"method": "PBE", "program": "our DFT code", "values": {"magnetic order": "none", "net spin moment": 0.0}, "vCPU_hours": 0.27, "longest_run": "Our DFT code, PBE single point with band energies (15 atoms, 224 k-points, bands at 346 k-points): 22 s on 16 vCPUs (AMD EPYC)"}, {"method": "PBEsol", "program": "our DFT code", "values": {"magnetic order": "none", "net spin moment": 0.0}, "vCPU_hours": 0.38, "longest_run": "Our DFT code, PBEsol relaxation (15 atoms, 216 k-points, 6 steps): 31 s on 16 vCPUs (AMD EPYC)"}, {"method": "PBEsol", "program": "VASP 6.6.1", "values": {"magnetic order": "none", "net spin moment": 0.0}}, {"method": "revPBE", "program": "our DFT code", "values": {"magnetic order": "none", "net spin moment": 0.0}, "vCPU_hours": 0.77, "longest_run": "Our DFT code, revPBE single point (15 atoms, 162 k-points, spin-polarised, light settings): 25 s on 16 vCPUs (Intel Xeon)"}, {"method": "RPBE", "program": "our DFT code", "values": {"magnetic order": "none", "net spin moment": 0.0}, "vCPU_hours": 0.68, "longest_run": "Our DFT code, RPBE single point (30 atoms, 72 k-points, spin-polarised, light settings): 24 s on 16 vCPUs (AMD EPYC)"}], "GGAs with dispersion forces": [{"method": "BEEF-vdW", "program": "VASP 6.6.1", "values": {"magnetic order": "none", "net spin moment": 0.0}}, {"method": "optB86b-vdW", "program": "VASP 6.6.1", "values": {"magnetic order": "none", "net spin moment": 0.0}}, {"method": "optB88-vdW", "program": "VASP 6.6.1", "values": {"magnetic order": "none", "net spin moment": 0.0}}, {"method": "PBE+D3", "program": "our DFT code", "values": {"magnetic order": "none", "net spin moment": 0.0}, "vCPU_hours": 0.26, "longest_run": "Our DFT code, PBE+D3 single point with band energies (15 atoms, 224 k-points, bands at 346 k-points): 19 s on 16 vCPUs (Intel Xeon)"}, {"method": "rev-vdW-DF2", "program": "VASP 6.6.1", "values": {"magnetic order": "none", "net spin moment": 0.0}}, {"method": "revPBE+D3", "program": "our DFT code", "values": {"magnetic order": "none", "net spin moment": 0.0}, "vCPU_hours": 0.34, "longest_run": "Our DFT code, revPBE+D3 relaxation (15 atoms, 216 k-points, 7 steps): 33 s on 16 vCPUs (AMD EPYC)"}, {"method": "rVV10", "program": "VASP 6.6.1", "values": {"magnetic order": "none", "net spin moment": 0.0}}, {"method": "vdW-DF-cx", "program": "VASP 6.6.1", "values": {"magnetic order": "none", "net spin moment": 0.0}}, {"method": "vdW-DF2", "program": "VASP 6.6.1", "values": {"magnetic order": "none", "net spin moment": 0.0}}, {"method": "vdW-DF3-opt2", "program": "VASP 6.6.1", "values": {"magnetic order": "none", "net spin moment": 0.0}}], "meta-GGAs": [{"method": "LAK", "program": "VASP 6.6.1", "values": {"magnetic order": "none", "net spin moment": 0.0}}, {"method": "MS2", "program": "VASP 6.6.1", "values": {"magnetic order": "none", "net spin moment": 0.0}}, {"method": "OFR2", "program": "VASP 6.6.1", "values": {"magnetic order": "none", "net spin moment": 0.0}}, {"method": "revTPSS", "program": "VASP 6.6.1", "values": {"magnetic order": "none", "net spin moment": 0.0}}, {"method": "r²SCAN", "program": "our DFT code", "values": {"magnetic order": "none", "net spin moment": 0.0}, "vCPU_hours": 0.9, "longest_run": "Our DFT code, r²SCAN single point with band energies (15 atoms, 224 k-points, bands at 346 k-points): 26 s on 16 vCPUs (AMD EPYC)"}, {"method": "r²SCAN", "program": "VASP 6.6.1", "values": {"magnetic order": "none", "net spin moment": 0.0}}, {"method": "r²SCAN", "program": "ABINIT 10.8.3", "values": {"magnetic order": "none", "net spin moment": 0.0}}, {"method": "r²SCAN+D3", "program": "our DFT code", "values": {"magnetic order": "none", "net spin moment": 0.0}, "vCPU_hours": 0.92, "longest_run": "Our DFT code, r²SCAN+D3 single point (30 atoms, 96 k-points, spin-polarised, light settings): 49 s on 16 vCPUs (Intel Xeon)"}, {"method": "r²SCAN+D4", "program": "our DFT code", "values": {"magnetic order": "none", "net spin moment": 0.0}, "vCPU_hours": 0.89, "longest_run": "Our DFT code, r²SCAN+D4 single point (30 atoms, 96 k-points, spin-polarised, light settings): 35 s on 16 vCPUs (AMD EPYC)"}, {"method": "r²SCAN+rVV10", "program": "our DFT code", "values": {"magnetic order": "none", "net spin moment": 0.0}, "vCPU_hours": 1.1, "longest_run": "Our DFT code, r²SCAN+rVV10 single point with band energies (15 atoms, 224 k-points, bands at 346 k-points): 37 s on 16 vCPUs (AMD EPYC)"}, {"method": "SCAN", "program": "VASP 6.6.1", "qualified_as": {"magnetic order": "undecided"}, "values": {"magnetic order": "ferromagnetic", "net spin moment": 0.13}}], "hybrid functionals": [{"method": "B3LYP", "program": "our DFT code", "qualified_as": {"magnetic order": "with moments that are too faint to trust"}, "values": {"magnetic order": "ferromagnetic", "net spin moment": 0.16}, "vCPU_hours": 25, "longest_run": "Our DFT code, B3LYP relaxation (15 atoms, 60 k-points, 7 steps): 28 min on 16 vCPUs (Intel Xeon)"}, {"method": "HSE06", "program": "our DFT code", "qualified_as": {"magnetic order": "with moments that are too faint to trust"}, "values": {"magnetic order": "ferromagnetic", "net spin moment": 0.13}, "vCPU_hours": 15, "longest_run": "Our DFT code, HSE06 relaxation (15 atoms, 60 k-points, spin-polarised, 6 steps): 18 min on 16 vCPUs (Intel Xeon)"}, {"method": "HSE06", "program": "VASP 6.6.1", "values": {"magnetic order": "none", "net spin moment": 0.0}}, {"method": "HSE06+D3", "program": "our DFT code", "qualified_as": {"magnetic order": "with moments that are too faint to trust"}, "values": {"magnetic order": "ferromagnetic", "net spin moment": 0.13}, "vCPU_hours": 11, "longest_run": "Our DFT code, HSE06+D3 relaxation (15 atoms, 60 k-points, spin-polarised, 5 steps): 14 min on 16 vCPUs (AMD EPYC)"}, {"method": "HSEsol", "program": "our DFT code", "values": {"magnetic order": "none", "net spin moment": 0.0}, "vCPU_hours": 56, "longest_run": "Our DFT code, HSEsol single point (15 atoms, 108 k-points, spin-polarised): 28 min on 16 vCPUs (Intel Xeon)"}, {"method": "PBE0", "program": "our DFT code", "qualified_as": {"magnetic order": "with moments that are too faint to trust"}, "values": {"magnetic order": "ferromagnetic", "net spin moment": 0.16}, "vCPU_hours": 13, "longest_run": "Our DFT code, PBE0 relaxation (15 atoms, 60 k-points, spin-polarised, 6 steps): 23 min on 16 vCPUs (Intel Xeon)"}, {"method": "r²SCAN0", "program": "our DFT code", "qualified_as": {"magnetic order": "with moments that are too faint to trust"}, "values": {"magnetic order": "ferromagnetic", "net spin moment": 0.2}, "vCPU_hours": 24, "longest_run": "Our DFT code, r²SCAN0 relaxation (15 atoms, 60 k-points, spin-polarised, 5 steps): 37 min on 16 vCPUs (Intel Xeon)"}, {"method": "r²SCANh", "program": "our DFT code", "qualified_as": {"magnetic order": "with moments that are too faint to trust"}, "values": {"magnetic order": "ferromagnetic", "net spin moment": 0.15}, "vCPU_hours": 23, "longest_run": "Our DFT code, r²SCANh relaxation (15 atoms, 60 k-points, spin-polarised, 5 steps): 48 min on 16 vCPUs (Intel Xeon)"}]}, "without_a_value": [{"methods": ["PBE+U in our DFT code"], "why": "Our set-up doesn't run it: PBE+U's Hubbard U and elements' energies were fitted to oxides, and don't hold in an alloy."}, {"methods": ["r²SCAN-L in VASP"], "why": "It gave no result. The electrons did not reach self-consistency."}]}